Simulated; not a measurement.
{"formula": "Mn4FeC2", "space_group": "C2", "property": "plasma frequency and Fermi velocity", "method": {"name": "r²SCAN", "program": "The DFT code and BoltzTraP2 26.3.1", "known_error": "In our tests on 28 metals, its plasma frequencies missed the measured ones by 13% in the median and were mostly too high, most of all in the magnets Fe and FeSn, at 1.7 and 2.6 times the measured."}, "notes": ["BoltzTraP2 interpolated the bands from 418 irreducible k-points. The sums over the Fermi surface are at 300 K, without spin–orbit coupling. The plasma frequency is Drude's, unscreened. All electrons are taken to have one mean free path λ, which isn't calculated. Correlations that make electrons heavier are left out.", "These are the figures of the magnetic order that is given, and can change much with that order.", "The remaining notes are on the crystal's structure and ground state.", "r²SCAN puts the magnetic metals Cr, Fe and Co too low in energy beside many of their compounds, so one that has been made can seem unstable, most of all where that element is among its competing phases.", "r²SCAN can give a metal moments that are too large, or that the real one lacks, and can choose the wrong order.", "r²SCAN's large moments on Mn made several metals' volumes over 5% too large in our tests."], "caution": "The crystal's structure or ground state is in some doubt; see the notes after the results.", "structure": {"cell": {"a": 11.81, "b": 4.65, "c": 5.242, "beta": 97.12}, "sites": [["Mn", "2a", 0, 0, 0], ["Mn", "2b", 0, 0.1787, 0.5], ["Mn", "4c", 0.0996, 0.6738, 0.6676], ["Mn", "4c", 0.1026, 0.4977, 0.165], ["Mn", "4c", 0.2115, 0.1665, 0.5623], ["Fe", "4c", 0.2161, 0.9933, 0.0649], ["C", "4c", 0.1122, 0.2642, 0.8348], ["C", "4c", 0.1135, 0.8969, 0.3338]], "relaxed_in": "r²SCAN", "starting_structure": "a calculated one from the Materials Project"}, "values": {"plasma_frequency_eV": 1.65, "rms_fermi_velocity_1e5_m_per_s": 1.4, "resistivity_times_mean_free_path_1e-16_ohm_m2": 27.6, "lowest_plasma_frequency_eV": 1.51, "highest_plasma_frequency_eV": 1.89, "resistivity_times_mean_free_path_along_best_axis_1e-16_ohm_m2": 22.2, "resistivity_times_mean_free_path_along_worst_axis_1e-16_ohm_m2": 33.4, "spin_polarisation_of_current_percent": -1}, "ground_state": {"method": "r²SCAN", "program": "dft", "energy_above_hull_meV_per_atom": 104, "magnetic_order": "ferrimagnetic"}, "notes_on_the_results": {"notes": ["The plasma frequency is 1.89 eV along c, 1.53 along b and 1.51 normal to the bc plane, with a root mean square of 1.65.", "The resistivity times λ is 22.2 × 10⁻¹⁶ Ω m² at 5° from c, 29.8 along b and 33.4 at 5° from the normal to the bc plane, with a harmonic mean of 27.6.", "The mean plasma frequency is 1.17 eV for the majority spin and 1.17 eV for the minority spin, which add in squares. In these sums the two spins have 0.34 and 0.21 states per eV and atom, with root-mean-square velocities of 1.26 and 1.61 × 10⁵ m/s. With one relaxation time, the current's spin polarisation is 1%, in favour of the minority spin.", "The remaining notes are on the crystal's structure and ground state.", "A non-collinear magnetic order, of which none was calculated, is likely to be lower."]}, "run_times": {"this_property": ["r²SCAN single point with band energies, 3 runs (14 atoms, 720 k-points, spin-polarised): from 51 s (bands at 152 k-points) to 92 s (bands at 418 k-points) on 16 vCPUs (AMD EPYC), summing to 3.7 min.", "BoltzTraP2, band interpolation and Boltzmann transport, 2 runs (14 atoms, 12 bands): 6 s (152 irreducible k-points) and 7 s (418 irreducible k-points) on 4 vCPUs (AMD EPYC).", "Together these used 60 vCPU-minutes."]}}